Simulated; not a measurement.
{"formula": "Cu2ZnTiS4", "space_group": "I-42m", "property": "band gap", "method": {"name": "HSE06, without phonons or spin–orbit coupling, but for the values that name the coupling", "program": "dft", "known_error": "In our tests on nine compounds of Cu with an early transition metal, HSE06 was usually too wide, by 0.3 eV on average, and in two such oxides of Ag it was within 0.25."}, "notes": ["Coordinates of k are in the reciprocal axes of the conventional cell."], "structure": {"cell": {"a": 5.353, "c": 10.512}, "sites": [["Cu", "4d", 0, 0.5, 0.25], ["Zn", "2a", 0, 0, 0], ["Ti", "2b", 0, 0, 0.5], ["S", "8i", 0.2464, 0.2464, 0.3727]], "relaxed_in": "r²SCAN", "starting_structure": "a calculated one from the Alexandria database"}, "values": {"band_gap_eV": 1.65, "gap_type": "indirect", "valence_top_at": "zone-boundary point k = (0.5, 0.5, 0)", "conduction_bottom_at": "Γ", "least_direct_gap_eV": 1.87, "least_direct_gap_at": "zone-boundary point k = (0, 0, 1)", "band_gap_with_spin_orbit_eV": 1.63}, "ground_state": {"method": "r²SCAN", "program": "dft", "energy_above_hull_meV_per_atom": 37, "band_gap_eV": 0.77, "magnetic_order": "none"}, "notes_on_the_results": {"notes": ["The gap with spin–orbit coupling is HSE06's, less the 0.02 eV that the coupling takes from the gap in r²SCAN on this structure."]}, "run_times": {"this_property": ["HSE06 single point with band energies (8 atoms, 5×5×5 k-mesh, bands at 4 k-points): 54 s on 16 vCPUs (AMD EPYC).", "r²SCAN+SOC single point with band energies (8 atoms, 5×5×5 k-mesh, with a search for the band edges over many further k-points): 17 s on 16 vCPUs (AMD EPYC).", "Together these used 19 vCPU-minutes.", "Of these, the runs added for a study of the band edges with spin–orbit coupling (methods run: r²SCAN+SOC) used 4.5 vCPU-minutes.", "A calculation may also rest on runs that weren't added for it."]}}